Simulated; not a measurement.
{"formula": "EuCoGe3", "space_group": "I4mm", "property": "Mössbauer parameters", "of": {"nucleus": "151Eu"}, "method": {"name": "r²SCAN", "program": "dft", "known_error": "In our tests its isomer shifts missed 26 measured ones by 1.3 mm/s on average, of a range of 14."}, "notes": ["The parameters are for atoms at rest. Velocities are for the γ ray of 21.54 keV. The coupling is eQVzz, for the ground level's tabulated quadrupole moment Q of +903 mb (Stone, IAEA, INDC(NDS)-0833, 2021).", "The isomer shift is against EuF₃, from the density at the nucleus by a straight line that is fitted to the measured shifts of 26 sites. It spreads the shifts of Eu(II) about half as widely again as they are measured. For Eu(III) it has held only in oxides and a fluoride. Beside Cl and Br, r²SCAN left that ion partly divalent, and its shift 4 mm/s too low. We haven't compared this nucleus's calculated couplings with measured ones.", "Spin–orbit coupling is left out, which can move the gradients at and beside Eu. In our tests it moved some heavy elements' by next to nothing, and Bi's in Bi₂Se₃ by over half.", "The gradients are those of the magnetic state, whose order, uneven filling of the orbitals or slight distortion can give a site a gradient or an asymmetry that the structure's symmetry forbids.", "In a metal, Eu that is really trivalent or of intermediate valence can come out too nearly divalent, with a shift that is several mm/s too low.", "The remaining notes are on the crystal's structure and ground state.", "r²SCAN puts Eu's filled 4f levels too high, which narrows the gap of a compound of divalent Eu or closes it, and its volume can be 5% too small. It also binds trivalent Eu too weakly, by about 0.6 eV for each Eu atom beyond its usual error, in our test against measurement.", "r²SCAN can choose the wrong magnetic order in a metal."], "values": {"sites": {"Eu": {"isomer_shift_mm_per_s": -8.7, "quadrupole_coupling_mm_per_s": 2.52, "Vzz_1e21_V_per_m2": 2.01, "asymmetry": 0.09, "Vzz_axis": "along c (towards a neighbouring Co)"}}}, "structure": {"cell": {"a": 4.288, "c": 9.834}, "sites": [["Eu", "2a", 0, 0, 0], ["Co", "2a", 0, 0, 0.339], ["Ge", "2a", 0, 0, 0.5691], ["Ge", "4b", 0, 0.5, 0.2457]], "relaxed_in": "r²SCAN", "starting_structure": "a calculated one from the Materials Project"}, "ground_state": {"method": "r²SCAN", "program": "dft", "energy_above_hull_meV_per_atom": 0, "magnetic_order": "antiferromagnetic"}, "notes_on_the_results": {"notes": ["No hyperfine field is given, since in our tests at Eu and Gd its contact part was 3 to 8 times the whole measured field."]}, "run_times": {"this_property": ["r²SCAN single point with electric field gradients, 2 runs (10 atoms, spin-polarised): 2.5 min (1,080 k-points) and 5.3 min (2,304 k-points) on 16 vCPUs (AMD EPYC)."]}}